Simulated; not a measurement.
{"formula": "BaZr3O4F6", "space_group": "Fm-3m", "property": "spin–orbit splittings at the band edges", "method": {"name": "r²SCAN with spin–orbit coupling", "program": "dft", "known_error": "In our tests on 11 semiconductors with no atom heavier than tellurium, r²SCAN's split-off energies were typically 5% under the measured ones (in Carrier and Wei, arXiv:cond-mat/0403409), while its gaps are usually too narrow, and its spin splittings have had only one test against measurement (Sakano et al., arXiv:1205.3005)."}, "notes": ["The bands, and so the gap, were made self-consistent with spin–orbit coupling, with no atom moved.", "The crystal has an inversion, which with time reversal keeps every level twofold, so no band's spins are split.", "The remaining notes are on the crystal's structure and ground state.", "The gap in r²SCAN is typically 20 to 30% too narrow, by our tests."], "structure": {"cell": {"a": 11.033}, "sites": [["Ba", "8c", 0.25, 0.25, 0.25], ["Zr", "24e", 0.2791, 0, 0], ["O", "32f", 0.3864, 0.3864, 0.3864], ["F", "48h", 0, 0.1645, 0.1645]], "relaxed_in": "r²SCAN", "starting_structure": "a guess, made by putting other elements into another crystal's structure, and relaxing or resizing it with learned potentials"}, "values": {"r²SCAN_gap_without_the_coupling_eV": 4.96, "r²SCAN_gap_with_the_coupling_eV": 4.96, "valence_top_at": "X", "conduction_bottom_at": "Γ", "valence_spin_splitting_meV": 0, "valence_spin_splitting_coefficient_α_eV_Å": 0, "conduction_spin_splitting_meV": 0, "conduction_spin_splitting_coefficient_α_eV_Å": 0}, "ground_state": {"method": "r²SCAN", "program": "dft", "energy_above_hull_meV_per_atom": 0, "magnetic_order": "none"}, "notes_on_the_results": {"notes": ["Without the coupling, neither edge is a threefold level that lies clear of the other bands, so no split-off energy is given."]}, "run_times": {"this_property": ["r²SCAN+SOC single point with band energies (28 atoms, 3×3×3 k-mesh, with a search for the band edges over many further k-points): 13 s on 16 vCPUs (AMD EPYC)."]}}